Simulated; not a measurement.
{"formula": "BiPoI", "space_group": "P3m1", "property": "spin–orbit splittings at the band edges", "method": {"name": "r²SCAN with spin–orbit coupling", "program": "dft", "known_error": "In our tests on 11 semiconductors with no atom heavier than tellurium, r²SCAN's split-off energies were typically 5% under the measured ones (in Carrier and Wei, arXiv:cond-mat/0403409), while its gaps are usually too narrow, and its spin splittings have had only one test against measurement (Sakano et al., arXiv:1205.3005)."}, "notes": ["The bands, and so the gap, were made self-consistent with spin–orbit coupling, with no atom moved.", "The remaining notes are on the crystal's structure and ground state.", "Nearly all the compounds of Po from which the hull is built are copies of like elements' compounds, so a missing competing phase is likelier than usual.", "Without spin–orbit coupling, the gap in r²SCAN+rVV10 of a compound of Pb, Bi or Po can be far wider than the real one, as it is in PbTe and Bi₂Te₃.", "With spin–orbit coupling a gap in r²SCAN+rVV10 is usually too narrow, so it needn't be nearer the real one than the gap without."], "structure": {"cell": {"a": 4.413, "c": 6.976}, "sites": [["Bi", "1a", 0, 0, 0], ["Po", "1b", "1/3", "2/3", 0.2551], ["I", "1c", "2/3", "1/3", 0.6965]], "relaxed_in": "r²SCAN+rVV10", "starting_structure": "a calculated one, made by putting other elements into a structure from the Materials Project or the Crystallography Open Database, with its cell estimated from like compounds, by learned potentials and a fit to DFT's volumes"}, "values": {"r²SCAN_gap_without_the_coupling_eV": 0.99, "r²SCAN_gap_with_the_coupling_eV": 0.0}, "ground_state": {"method": "r²SCAN+rVV10", "program": "dft", "energy_above_hull_meV_per_atom": 0, "magnetic_order": "none"}, "notes_on_the_results": {"notes": ["With the coupling any gap is under 0.05 eV in this functional, so there are no band edges to tell of."]}, "run_times": {"this_property": ["r²SCAN single point, 2 runs (3 atoms): 3 s (100 k-points) and 7 s (450 k-points) on 4 vCPUs (Intel Xeon 6975P-C).", "r²SCAN single point with band energies, 3 runs (3 atoms, 240 k-points): from 10 s (bands at 3 k-points) to 19 s (bands at 141 k-points) on 4 vCPUs, summing to 45 s.", "r²SCAN+SOC single point with band energies (3 atoms, 144 k-points, with a search for the band edges over many further k-points): 39 s on 16 vCPUs (AMD EPYC).", "Together these used 14 vCPU-minutes."]}}